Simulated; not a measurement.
{"formula": "SrLa2Te4", "space_group": "I-42d", "property": "band gap", "method": {"name": "HSE06, without phonons or spin–orbit coupling, but for the values that name the coupling", "program": "dft", "known_error": "In our tests on 150 semiconductors to which it gave 1 to 4 eV, HSE06 missed the measured gap by 0.3 eV on average, and was up to about 1 eV too narrow in ionic ones."}, "notes": ["HSE06's band edges were sought on its k-mesh, at points where the ground state's bands lie at or near their edges, and where its own levels pointed to a narrower gap. So a place that symmetry doesn't fix is usually taken from those bands, and is only rough.", "The change that spin–orbit coupling makes to the gap is from HSE06 made self-consistent with it.", "In our tests on 16 gaps under 4 eV, HSE06 with the coupling was 0.2 eV narrower than measured on average, and it can be 1 eV narrower in an ionic crystal.", "Coordinates of k are in the reciprocal axes of the conventional cell."], "values": {"band_gap_eV": 1.89, "gap_type": "indirect, but nearly direct", "valence_top_at": "near k = (0, 0, 0.22)", "conduction_bottom_at": "Γ", "least_direct_gap_eV": 1.91, "least_direct_gap_at": "Γ", "band_gap_with_spin_orbit_eV": 1.6, "gap_type_with_spin_orbit": "direct, or nearly so", "least_direct_gap_with_spin_orbit_eV": 1.6}, "structure": {"cell": {"a": 9.743, "c": 9.747}, "sites": [["Sr", "4a", 0, 0, 0], ["La", "8d", 0.3722, 0.25, 0.125], ["Te", "16e", 0.0759, 0.1741, 0.3049]], "relaxed_in": "r²SCAN+rVV10", "starting_structure": "a calculated one, made by putting other elements into a structure from the Materials Project or the Crystallography Open Database and relaxing it with the learned potential PET-OMat"}, "ground_state": {"method": "r²SCAN+rVV10", "program": "dft", "energy_above_hull_meV_per_atom": 0, "band_gap_eV": 1.61, "band_gap_with_spin_orbit_eV": 1.36, "magnetic_order": "none"}, "notes_on_the_results": {"notes": ["At their nearest, the two edges' k-points lie 0.14 Å⁻¹ apart."]}, "run_times": {"this_property": ["HSE06 single point with band energies, 2 runs (14 atoms): 35 s (2×2×2 k-mesh, bands at 2 k-points) and 71 s (3×3×3 k-mesh, bands at 5 k-points) on 16 vCPUs (AMD EPYC).", "HSE06+SOC single point with band energies (14 atoms, 2×2×2 k-mesh, bands at 2 k-points): 2.4 min on 32 vCPUs (AMD EPYC).", "Together these used 1.7 vCPU-hours."]}}